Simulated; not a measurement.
{"formula": "Rb2Ac2PaS6", "space_group": "C2/m", "property": "refractive index and optical absorption", "method": {"name": "r²SCAN+rVV10 by independent particles, moved to HSE06's gap, without excitons, local fields, phonons or spin–orbit coupling", "program": "dft", "known_error": "We have no test on magnets, and in our tests on 54 other crystals with direct gaps over 1.2 eV, it missed the refractive index measured below the gap by 3% on average."}, "notes": ["Spin–orbit coupling, which is left out, splits a partly filled f shell, and may change the gap and this spectrum markedly.", "The onsets share the error of HSE06's gap. We have no test on such magnets, and in our tests on four magnetic dioxides of actinides HSE06 missed the measured gap by 0.3 eV on average.", "Coordinates of k are in the reciprocal axes of the conventional cell.", "The remaining notes are on the crystal's structure and ground state.", "Few compounds of Pa have been made, so a missing competing phase is likelier than usual.", "A partly filled 5f shell has several states in r²SCAN, and a calculation can end in one that is up to 0.1 eV per atom above the lowest, with another gap and another ranking of the magnetic orders.", "r²SCAN puts the filled 5f levels of protactinium too high and the empty ones too low, so the real gap may be much wider than r²SCAN's.", "With spin–orbit coupling a gap in r²SCAN+rVV10 is usually too narrow, so it needn't be nearer the real one than the gap without.", "r²SCAN+rVV10 can choose the wrong magnetic order, or give one to a crystal that really has none."], "caution": "Some of these results are doubtful; see the notes after them.", "structure": {"cell": {"a": 7.532, "b": 12.854, "c": 8.076, "beta": 108.04}, "sites": [["Rb", "4g", 0, 0.17, 0], ["Ac", "4h", 0, 0.3351, 0.5], ["Pa", "2c", 0, 0, 0.5], ["S", "4i", 0.239, 0, 0.3034], ["S", "8j", 0.2196, 0.1573, 0.6953]], "relaxed_in": "r²SCAN+rVV10", "starting_structure": "a calculated one from the Alexandria database"}, "values": {"refractive_index_at_long_wavelengths": 2.02, "electronic_permittivity": 4.1, "refractive_index_at_589_nm": 2.15, "refractive_index_at_589_nm_by_polarisation": {"perpendicular to the ab plane": 1.99, "along b": 2.22, "along a": 2.23}, "birefringence_at_long_wavelengths": 0.145, "birefringence_at_589_nm": 0.244, "abbe_number": null, "onset_of_direct_absorption_at_1_per_μm_eV": 2.24, "onset_above_band_gap_eV": 0.01, "onset_of_direct_absorption_at_10_per_μm_eV": 4.79, "direct_absorption_at_589_nm_per_μm": 0, "efficiency_of_an_ideal_solar_cell_0.5_μm_thick_by_direct_absorption_percent": 13.0}, "ground_state": {"method": "r²SCAN+rVV10", "program": "dft", "energy_above_hull_meV_per_atom": 66, "magnetic_order": "ferromagnetic", "kind_of_order_is_decided_in_this_method": false}, "notes_on_the_results": {"notes": ["Every transition is moved up by 1.31 eV, which makes the least direct gap 2.24 eV, as in HSE06. That is also its band gap, to within 0.02 eV.", "The transition across r²SCAN+rVV10's least direct gap, at a point near k = (0, 0.71, 0), is weak: its Kane energy 2|p|²/m is 0.03 eV, as a mean over polarisations. The first transition at that point whose mean Kane energy is 1 eV or more lies 2.67 eV higher.", "Some polarisation reaches 1 per μm at 2.24 eV, and at 3.11 eV all of them do, a spread of 0.88 eV. The first polarisation lies at 5° from a and the last at 53° from c, 60° apart. In between, the strongest absorption falls back to 0.96 per μm, at 2.75 eV.", "Up to 9 eV, the mean ε₂, smoothed by 0.1 eV, has 5 peaks, of which the lowest in energy and the most prominent are 0.69 at 2.4 eV, 4.5 at 5.2 eV, 5.1 at 6.9 eV and 5.3 at 8.6 eV.", "The mean index doesn't rise from 656 nm to 486, where it is 2.10 and 2.06, so it has no Abbe number.", "Sunlight (AM1.5G) offers 10.1 mA/cm² above the band gap of 2.23 eV, of which a film 500 nm thick on a mirror, with no reflection at its front, absorbs 7.3. With only the radiative loss of a perfect absorber with that gap, a film's efficiency would be 13.0%. That is as uncertain as the absorption near the edge.", "The shift exceeds the gap that it corrects, so the strength of the absorption near the edge is uncertain. Where that absorption is strong, the index is uncertain too, even at long wavelengths. In a magnet one shift for all transitions is crude, and those within an ion's own shell, which colour many such crystals, are missing. With Pa, spin–orbit coupling could lower the edge by anything from almost nothing to about 1.2 eV, and no value from this spectrum is corrected for that. If p, d or f levels of Pa form a band edge, spin–orbit coupling mixes them, which can brighten a weak or forbidden transition, though not one that parity forbids, and can shrink the spread between polarisations. r²SCAN+rVV10 misplaces the f levels of Pa, so the transitions from or to them are unreliable.", "The remaining notes are on the crystal's structure and ground state.", "The ground state's moments on protactinium are the spins alone, without the orbital moments that spin–orbit coupling brings. The real moments on protactinium, and their order, may be quite different, or they may vanish.", "The magnetic order is undecided, since the lowest states are too close to rank with confidence. The spins lie 7.4 Å or more apart and hardly couple, so they would be paramagnetic at all but the lowest temperatures."]}, "run_times": {"this_property": ["HSE06 single point with band energies, 2 runs (11 atoms, 3×3×3 k-mesh, bands at 9 k-points, spin-polarised): 4.4 to 9.2 min each on 32 vCPUs.", "PBEsol+U single point, 2 runs (11 atoms, 8 k-points, spin-polarised): 8 to 18 s each on 4 vCPUs (AMD EPYC).", "PBEsol+U search for the lowest filling of the orbitals (11 atoms, 8 k-points, spin-polarised, light settings): 29 s on 4 vCPUs (AMD EPYC).", "r²SCAN+rVV10 single point with independent-particle optics, 2 runs (11 atoms, 108 k-points, spin-polarised): 81 s (1 k-point for the optics, 55 empty bands) and 11 min (100 empty bands, k·p interpolation between the k-points) on 16 vCPUs (Intel Xeon).", "Together these used 11 vCPU-hours."]}}